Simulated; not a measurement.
{"formula": "La2RhSi3", "space_group": "Fmmm", "property": "electric field gradients and quadrupole couplings", "method": {"name": "r²SCAN", "program": "dft", "known_error": "In our tests on 74 crystals, 83 quadrupole couplings of various elements lay typically 10% from the measured ones, and within 25% four times in five, though small ones can be far off."}, "notes": ["The gradients are for atoms at rest. Vzz is the tensor's principal value of largest size. A coupling is the size of eQVzz/h, for the isotope's tabulated quadrupole moment Q (Stone, IAEA, INDC(NDS)-0833, 2021). A site's number counts its element's sites in the structure's order."], "caution": "Some of these results are doubtful; see the notes after them.", "structure": {"cell": {"a": 8.32, "b": 8.723, "c": 14.378}, "sites": [["La", "8f", 0.25, 0.25, 0.25], ["La", "8h", 0, 0.2482, 0], ["Rh", "8i", 0, 0, 0.1666], ["Si", "8i", 0, 0, 0.3335], ["Si", "16n", 0.2494, 0, 0.4165]], "relaxed_in": "r²SCAN", "starting_structure": "a calculated one from the Alexandria database"}, "values": {"sites": {"La1": {"Vzz_1e21_V_per_m2": -7.84, "asymmetry": 0.09, "Vzz_axis": "along b", "isotope": "139La", "quadrupole_coupling_size_MHz": 39.1, "highest_NQR_line_MHz": 8.36}, "La2": {"Vzz_1e21_V_per_m2": -2.96, "asymmetry": 0.15, "Vzz_axis": "along b", "isotope": "139La", "quadrupole_coupling_size_MHz": 14.7, "highest_NQR_line_MHz": 3.15}, "Rh": {"Vzz_1e21_V_per_m2": 17.2, "asymmetry": 0.08}, "Si1": {"Vzz_1e21_V_per_m2": 1.88, "asymmetry": 0.8}, "Si2": {"Vzz_1e21_V_per_m2": 2.1, "asymmetry": 0.66}}}, "ground_state": {"method": "r²SCAN", "program": "dft", "energy_above_hull_meV_per_atom": 7, "magnetic_order": "none"}, "notes_on_the_results": {"notes": ["At Rh, Si1 and Si2, a coarser mesh of k-points may change the gradient by up to a quarter, or by 0.04 × 10²¹ V/m² where it is small.", "Where the asymmetry is near 1, Vzz's sign and axis say little.", "The remaining notes are on the crystal's structure and ground state.", "The crystal lies 7 meV per atom above another structure of this formula, one from the Materials Project in space group P6/mmm."]}, "run_times": {"this_property": ["r²SCAN single point with electric field gradients, 2 runs (12 atoms): 8 s (768 k-points) and 8 s (360 k-points) on 16 vCPUs."]}}